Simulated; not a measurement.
{"formula": "MoSeS", "space_group": "P-3m1", "property": "point defect", "of": {"defect": "Ni on Mo's site"}, "method": {"name": "r²SCAN+rVV10 supercell at one k-point, searched from several starting structures in PBEsol, corrected for its size, and set against HSE06's band edges", "program": "VASP 6.6.1, with our DFT code for the band edges and the permittivity, and pydefect 0.10.1 for the correction", "known_error": "Twenty-nine levels of Ti to Cu, nearly all in tetrahedral semiconductors, were 0.2 eV from measured ones on average, but both in gaps of over 3.5 eV were 0.8 too high; formation energies were 0.5 eV off for Schottky and Frenkel pairs, nearly all in halides, and a like calculation of neutral oxygen vacancies was 0.8 eV off."}, "notes": ["Charges from +2 to −4 were calculated, in a supercell of 54 atoms whose images lie 9.7 Å apart. There, at one mean-value k-point, away from Γ, VASP relaxed 37 defect structures with PBEsol, and then, with r²SCAN+rVV10, the best at each charge that the defect held. A relaxation stops, often at its first step in the second functional, once it is predicted to gain under 4 meV more in the first or 8 meV in the second, and that gain is counted. One that runs out of steps may have up to 50 meV left. The size correction (after Kumagai and Oba) uses a static permittivity of 6.1 to 15.8 by axis."], "caution": "Some of these results are doubtful; see the notes after them.", "structure": {"cell": {"a": 3.241, "c": 12.871}, "sites": [["Mo", "2c", 0, 0, 0.2375], ["Se", "2d", "1/3", "2/3", 0.3688], ["S", "2d", "1/3", "2/3", 0.1193]], "relaxed_in": "r²SCAN+rVV10", "starting_structure": "a calculated one from the Materials Project"}, "values": {"host_band_gap_eV": 1.29, "stable_charges": [1, 0, -1, -2], "further_charges_may_be_stable": true, "transition_levels": [{"charges": "+1/0", "above_valence_band_eV": 0.06, "below_conduction_band_eV": 1.24}, {"charges": "0/-1", "above_valence_band_eV": 0.53, "below_conduction_band_eV": 0.76}, {"charges": "-1/-2", "above_valence_band_eV": 1.01, "below_conduction_band_eV": 0.29}], "formation_energy_with_fermi_level_at_valence_band_top_eV": {"+2": 3.19, "+1": 2.62, "0": 2.67, "-1": 3.2, "-2": 4.21, "-3": 5.74, "-4": 7.21}, "formation_energy_with_fermi_level_in_mid_gap_eV": 2.56, "growth_for_these_energies": {"favours_the_defect": "most", "chemical_potentials_from_elements_at_0_K_eV": {"Ni": -0.57, "Mo": -1.8}, "in_equilibrium_with": ["the phases into which the crystal would decompose, in its place", "solid MoS₂ from the Materials Project", "solid Mo₃Se₄S₂ from our own calculations", "solid NiSe₂ from the Materials Project"]}, "unpaired_electrons": {"+1": 1, "0": null, "-1": null, "-2": null}, "capture_of_a_carrier": {"charge_before": 0, "captures": "electron", "zero_phonon_line_eV": 0.77, "relaxation_energy_eV": 0.07, "mean_phonon_energy_meV": null, "huang_rhys_factor": null, "classical_barrier_to_nonradiative_capture_eV": null, "emission_peak_if_radiative_eV": 0.7, "emission_width_at_300_K_eV": 0.14}}, "ground_state": {"method": "r²SCAN+rVV10", "program": "our DFT code", "energy_above_hull_meV_per_atom": 16, "magnetic_order": "none"}, "notes_on_the_results": {"notes": ["Aligned by the mean electrostatic potential, HSE06's valence-band top lies 0.25 eV below r²SCAN+rVV10's, and its conduction-band bottom 0.19 eV above r²SCAN+rVV10's, whose gap is 0.86 eV with the supercell's settings. Unless it is said below, a deep level stays put while those edges move, so its depth changes by that edge's shift.", "At a charge of −2, it has 3 S at 2.20 to 2.36 Å and 2 Se at 2.33 Å, where Mo had 3 S at 2.41 Å and 3 Se at 2.52 Å (of which 1 Se is now 3.36 Å away), and lies 0.6 Å off the site. At a charge of −1, with one unpaired electron and 61% of the atoms' spin on two Mo, it has 3 S at 2.20 to 2.37 Å and 2 Se at 2.34 Å, where Mo had 3 S at 2.41 Å and 3 Se at 2.52 Å (of which 1 Se is now 3.36 Å away), and lies 0.6 Å off the site. At a charge of 0, with two unpaired electrons and 74% of the atoms' spin on four Mo, it has 3 S at 2.20 to 2.36 Å and 2 Se at 2.35 Å, where Mo had 3 S at 2.41 Å and 3 Se at 2.52 Å (of which 1 Se is now 3.36 Å away), and lies 0.5 Å off the site. At a charge of +1, with one unpaired electron and 64% of the atoms' spin on three Mo, it has 2 S at 2.23 Å and 3 Se at 2.31 to 2.50 Å, where Mo had 3 S at 2.41 Å and 3 Se at 2.52 Å (of which 1 S is now 3.25 Å away), and lies 0.6 Å off the site.", "These energies put the crystal 16 meV per atom above its competing phases of other formulas, which is within the functional's error, so it is taken as level with them, which narrows the chemical potentials' range or fixes them.", "At a charge of 0 the defect can capture an electron from the conduction-band bottom, which frees 0.77 eV. The atoms then move, by 2.6 amu^½ Å in mass-weighted distance, and give 0.07 eV to phonons, so the emission peaks at 0.70 eV. They relax too little within the cell for the phonons' energy to be told from noise, but by a classical estimate the band is 0.14 eV wide at half its height at 300 K. As it came, that energy is 22 meV, for a Huang–Rhys factor of 2.9, which is only for information. The two states' parabolas cross 1.9 eV up, which is the classical barrier to capture without light. Any error in HSE06's gap passes into these energies. This isn't the light of a transition within Ni's own d or f shells, which wasn't calculated. With so little relaxation the barrier can't be told from noise either. In our tests in GaN, this method's emission peaks were 0.15 to 0.9 eV too low.", "Where Ni has a partly filled d or f shell, its levels are less sure, since r²SCAN misplaces such a shell. The spin isn't settled, since with no unpaired electrons the charge of 0 lies only about 0.05 eV higher than with two; and with three unpaired electrons the charge of −1 lies only about 0.13 eV higher than with one; and with two unpaired electrons the charge of −2 lies only about 0.12 eV higher than with none. At a charge of −4 a state with two unpaired electrons lay lowest in PBEsol, but had some of its charge in a band. So the one that was kept, with no unpaired electrons, may be an excited state, and that charge more stable than it seems. That near the conduction-band bottom, and at so high a charge, (−1/−2) may not lie in the gap at all, given the error of the correction for the cell's size.", "At a charge of +2, −3 and −4, where it isn't stable, the last carriers may be the band's own, which only so small a cell holds near the defect. The level (+1/0) lies inside r²SCAN's own valence band, and would leave the gap if it moved with that edge to HSE06's. The level (+1/0) lies so near the valence-band top that the charge +1 may not be stable. Only the nearest neighbours are listed, so longer bonds may be left out.", "The remaining notes are on the crystal's structure and ground state.", "At its size, the gap in r²SCAN+rVV10 is typically 20 to 40% too narrow, by our tests, and can be under half the real one."]}, "run_times": {"this_property": ["Our DFT code, r²SCAN single point, 2 runs (6 atoms): 4 s (98 k-points) and 16 s (432 k-points) on 4 vCPUs.", "Our DFT code, r²SCAN single point with band energies, 4 runs (6 atoms, 225 k-points): from 3 s (bands at 21 k-points) to 8 s (bands at 31 k-points) on 4 vCPUs, summing to 25 s.", "Our DFT code, HSE06 single point with band energies (6 atoms, 225 k-points, bands at 3 k-points): 1.7 min on 16 vCPUs (Intel Xeon).", "Our DFT code, HSE06 single point (6 atoms, 225 k-points): 18 s on 16 vCPUs (AMD EPYC).", "Our DFT code, r²SCAN DFPT Γ-point phonons, permittivity and Born charges with their ground state (6 atoms, 225 k-points, further k-points of its own for the field's response): 49 s on 4 vCPUs (Intel Xeon 6975P-C).", "pydefect, finite-size charge corrections, 49 runs: 2 to 5 s each on 4 vCPUs, summing to 2.1 min.", "Its runs, timed or not, include those on the perfect crystal, and any on an element, but not those behind its hull of competing phases."]}}